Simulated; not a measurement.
{"formula": "Ti3Zn4Al2", "space_group": "C2/m", "property": "Bader charges", "method": {"name": "r²SCAN, with Bader's analysis of the density", "program": "our DFT code", "known_error": "In our tests on over 100 crystals, our DFT code's and VASP's mean charges of an element differed by 0.01 e in the median, and by about 0.3 e at most, in perchlorates, where our DFT code's match a calculation with all the electrons."}, "notes": ["Sites are numbered by element in the order of the structure's list, and are given only where an element's atoms differ by 0.05 e or more.", "A Bader charge is not an oxidation state: in a salt it's usually smaller, and in an alloy it also counts how the atoms share the space.", "Our own script averages the atoms' charges, and gives any maximum of the density on a bond between two like atoms of a non-metal or metalloid to those atoms.", "Electrons between the atoms, as in an electride, count as an atom's unless the density has a maximum there."], "structure": {"cell": {"a": 9.393, "b": 4.242, "c": 7.905, "beta": 119.75}, "sites": [["Ti", "2a", 0, 0, 0], ["Ti", "4i", 0.3331, 0, 0.3336], ["Zn", "4i", 0.0555, 0, 0.3911], ["Zn", "4i", 0.2775, 0, 0.947], ["Al", "4i", 0.3895, 0, 0.7235]], "relaxed_in": "r²SCAN", "starting_structure": "a calculated one from the Alexandria database"}, "values": {"mean_charges_e": {"Ti": 1.1, "Zn": -1.08, "Al": 0.5}, "charges_of_unlike_sites_e": {"Zn1": -1.25, "Zn2": -0.91}, "mean_basin_volumes_Å3": {"Ti": 12.0, "Zn": 18.6, "Al": 13.2}}, "ground_state": {"method": "r²SCAN", "program": "our DFT code", "energy_above_hull_meV_per_atom": 36, "magnetic_order": "none"}, "run_times": {"this_property": ["Our DFT code, r²SCAN single point with Bader charges (9 atoms, 720 k-points): 17 s on 16 vCPUs (AMD EPYC)."]}}